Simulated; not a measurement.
{"formula": "Ir4Zn", "space_group": "I4/m", "property": "Bader charges", "method": {"name": "r²SCAN, with Bader's analysis of the density", "program": "our DFT code", "known_error": "In our tests on over 100 crystals, our DFT code's and VASP's mean charges of an element differed by 0.01 e in the median, and by about 0.3 e at most, in perchlorates, where our DFT code's match a calculation with all the electrons."}, "notes": ["A Bader charge is not an oxidation state: in a salt it's usually smaller, and in an alloy it also counts how the atoms share the space.", "Our own script averages the atoms' charges, and gives any maximum of the density on a bond between two like atoms of a non-metal or metalloid to those atoms.", "Electrons between the atoms, as in an electride, count as an atom's unless the density has a maximum there.", "The values leave out spin–orbit coupling."], "structure": {"cell": {"a": 6.039, "c": 3.851}, "sites": [["Ir", "8h", 0.1958, 0.3966, 0], ["Zn", "2a", 0, 0, 0]], "relaxed_in": "r²SCAN", "starting_structure": "a calculated one from the Alexandria database"}, "values": {"mean_charges_e": {"Ir": -0.17, "Zn": 0.67}, "mean_basin_volumes_Å3": {"Ir": 15.2, "Zn": 9.4}}, "ground_state": {"method": "r²SCAN", "program": "our DFT code", "energy_above_hull_meV_per_atom": 29, "magnetic_order": "none"}, "run_times": {"this_property": ["Our DFT code, r²SCAN single point with Bader charges (5 atoms, 1,215 k-points): 15 s on 4 vCPUs (AMD EPYC)."]}}